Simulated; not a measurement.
{"defect": "Ti in place of Zr", "place": "2.3 Å from the electrode's outer plane at interface 1", "stack": "amorphous ZrO₂ between TiN(001) electrodes with 5.2 more O per nm²", "series": ["Ti in place of the oxide's cation, in a stack of amorphous ZrO₂ between TiN(001) electrodes with 5.2 more O per nm², by its depth", "Impurities in place of the oxide's cation at interface 1, in a stack of amorphous ZrO₂ between TiN(001) electrodes with 5.2 more O per nm², by the element", "Ti in place of the oxide's cation at the interface, for amorphous ZrO₂ between electrodes, by the electrode"], "model": "The clean cell has 298 atoms and an area of 116 Å², with sides of 10.8 and 10.8 Å. It repeats the electrode and the oxide with no vacuum, so it's a shorted capacitor with two interfaces, whose outer planes of metal are 19.7 Å apart. The electrode is 5 atomic planes of rock-salt TiN(001). It has r²SCAN's lattice. The oxide has 6 O atoms beyond its formula for each interface. So thin a glass lies partly in layers along the electrodes. The learned potential PET-MAD melted the oxide and cooled it over 19 ps to its bulk's density, with springs that kept the electrode whole and the layers from mixing. r²SCAN took the lowest of 3 such stacks, tried 28 local disturbances on it (none of the last round lowered it by over 0.06 eV), and relaxed its atoms and period. It is one model, and a real interface has many structures. A barrier comes from a straight line through the oxide's inner potentials, extended towards the metal, though in a glass they can bend. ", "method": "Plane-wave PAW DFT, with waves that fade out about a cutoff of 510 eV and end at 561, a shifted 2×2×1 k-mesh and 0.2 eV of Gaussian smearing, extrapolated to none. The meta-GGA r²SCAN relaxed all the atoms. The screened hybrid HSE06, the meta-GGA LAK and the GGA PBEsol are single points on its structures. Each functional's last run had a search for lower electronic states, and a free spin unless a note says otherwise. A hybrid gives the oxide the widest gap of these, and is the least suited to the metal. The learned potential PET-MAD relaxed 11 starts at this site. r²SCAN relaxed 2 of the resulting forms. Before r²SCAN's lowest form was chosen, another learned potential relaxed 64 distortions of the best so far, which gave no new form to try. The lattice is the clean stack's. Every formation energy includes r²SCAN's step to a 4×4×1 mesh, which is −0.00 eV. The oxide's band edges are its bulk's in the same functional, lined up by the potential at its inner atoms. A glass's lie in the tails of its bands. The cell is neutral, so any charge on the defect comes from the electrodes, whose Fermi level sets it. Every value is for this cell's 8.6 × 10¹³ defects per cm², with no correction to a lone defect. Inside the oxide that density favours smaller charges, lowers a positive defect's levels and raises a negative one's. No value has vibrations or temperature.", "known_errors": "Against 10 measured barriers for electrons, in stacks with stoichiometric interfaces, HSE06 was 1.34 eV off on average (42% of their size), mostly too low. That failed our check, as it did no better between like cases than predicting no change. Against 8 measured barriers for electrons, in stacks with oxidised interfaces, HSE06 was 0.80 eV off on average (25% of their size), mostly too low. That failed our check, as it did no better between like cases than predicting no change. A defect's shift of the barrier had the measured sign in 9 of 9 cases in HSE06, as a median over sites, though 7 of those medians were under 0.1 eV. No formation energy or size of a shift was checked. Where this model's barriers differ from a real gate's, a defect inside the oxide can take another charge there, and its energy differs by about its charge times that. In r²SCAN, doubling the cell's area (at one k-point) lowered the formation energies of charged defects inside the oxide by 0.07 to 0.21 eV in HfO₂ (four cases, averaging 3.5% of their mean size) and by 0.4 to 0.5 eV in SiO₂ (three, 23%). It moved two in amorphous Al₂O₃ by −0.1 and +0.7 eV, the second of which had rebuilt the small cell's glass, and two at an interface by up to 0.06 eV. A harder search, from other random starts, agreed within 0.02 eV in 22 of 23 sampled cases, and lowered one O vacancy in a glass by 1.4 eV (23%). Both used only PET-MAD. Further starts from another learned potential lowered 5 of 50 cases by over 0.1 eV, by a median of 0.4 eV (19%) and up to 4.8, and the method says whether this case had those. No search annealed, so a lower form can still be missed, above all in a glass.", "notes": ["In r²SCAN the bonding also changed over 5 Å from the defect (Zr140–O268), which is particular to this model, and the bands' shifts include that dipole."], "conventions": "A formation energy exchanges atoms with hcp Ti and hcp Zr. A solid element has its r²SCAN structure and no spin, and a hybrid's energy for a metal is a doubtful zero. Edges and peaks count from the Fermi level, and the near atoms' places from the defect, with z rising through the oxide from interface 1 to 2. The barrier runs from the Fermi level to the oxide's conduction edge. The bands' shift fades towards a far electrode because the two are shorted. The barrier's shift follows that of the bands back to the nearer interface, and a positive one raises the electrode's effective work function. A peak is one in the density of Kohn–Sham states on the oxide's atoms near the defect, between −5 and +2.8 eV, and isn't a charge transition level. An orbital of both spins that lay wholly on those atoms would count as two states.", "the_site_in_the_clean_stack_in_r²SCAN": [{"atom": "Zr203", "bonds_angstrom": ["O 1.99", "O 2.07", "O 2.14", "O 2.14", "O 2.17", "N 2.51", "O 2.53"], "bader_charge": 2.64}], "formation_energy_eV": {"HSE06": 1.26, "LAK": 1.06, "r²SCAN": 1.25, "PBEsol": 1.25}, "electron_barrier_of_the_clean_interface_eV": {"HSE06": 2.13, "LAK": 1.77, "r²SCAN": 1.78, "PBEsol": 1.55}, "shift_of_that_barrier_eV": {"HSE06": 0.04, "LAK": 0.03, "r²SCAN": 0.03, "PBEsol": 0.02}, "agreement_of_the_functionals": {"formation_energy": "the same sign in all, with a spread of 0.20 eV, or 17% of its mean size", "shift_of_the_barrier": "within 0.02 eV of zero in some, with a spread of 0.02 eV"}, "relaxed_structure": {"r²SCAN": {"bonds_angstrom": {"Ti299": {"O279": 1.8, "O287": 1.92, "O154": 1.96, "O229": 1.97, "O227": 2.17, "N127": 2.39}}, "new_bonds_between_host_atoms_angstrom": {"Zr140–O268": 2.44}, "largest_move_of_a_host_atom_angstrom": {"within 5 Å": 0.36, "beyond": 0.34}, "near_atoms_angstrom": {"Ti299": [0.0, 0.0, 0.0], "O279": [-0.57, 0.08, 1.71], "O287": [-0.36, 1.82, -0.49], "O154": [1.87, 0.57, -0.1], "O229": [-1.83, -0.48, -0.53], "O227": [0.76, -2.0, -0.38], "N127": [0.29, -0.21, -2.36], "Ti129": [-0.14, 1.85, -2.38], "Ti128": [2.51, 0.11, -1.83], "Ti130": [-1.89, -0.65, -2.38], "O132": [2.21, -1.27, 1.84], "Ti119": [0.68, -2.29, -2.18], "O176": [0.75, 2.94, 1.69], "O200": [-2.44, -2.1, 1.42], "Zr221": [0.27, 1.58, 3.14], "Zr231": [-3.53, -0.4, 0.86], "O284": [-0.03, -3.16, 1.88]}}}, "electrons": {"HSE06": {"oxide_edges_nearest_the_defect_in_the_clean_stack_eV": {"valence": -2.94, "conduction": 2.13}, "those_edges_as_the_layer_of_defects_shifts_them_eV": {"valence": -2.94, "conduction": 2.12}, "peaks_that_it_adds_in_that_gap": [{"eV": 1.79, "state": "empty", "states_on_the_near_atoms": 3.7, "mostly_on": ["Ti299"]}], "bader_electrons_gained_by_the_electrode": -0.03, "bader_charges": {"Ti299": 2.38, "O279": -1.27, "O287": -1.24, "O154": -1.23, "O229": -1.26, "O227": -1.26, "N127": -1.78}, "their_changes_from_the_clean_stack": {"O279": 0.1, "O287": 0.02, "O154": 0.04, "O229": 0.03, "O227": 0.03, "N127": 0.01}, "spin_on_the_near_atoms_muB": 0.0, "shift_of_the_oxide's_bands_eV_by_distance_from_that_interface": {"4 Å": -0.01, "7 Å": 0.03, "10 Å": 0.04, "13 Å": 0.03, "16 Å": 0.02}}, "LAK": {"oxide_edges_nearest_the_defect_in_the_clean_stack_eV": {"valence": -2.33, "conduction": 1.77}, "those_edges_as_the_layer_of_defects_shifts_them_eV": {"valence": -2.33, "conduction": 1.76}, "peaks_that_it_adds_in_that_gap": [{"eV": 1.36, "state": "empty", "states_on_the_near_atoms": 3.8, "mostly_on": ["Ti299"]}], "bader_electrons_gained_by_the_electrode": -0.04, "bader_charges": {"Ti299": 2.36, "O279": -1.26, "O287": -1.23, "O154": -1.22, "O229": -1.25, "O227": -1.25, "N127": -1.78}, "their_changes_from_the_clean_stack": {"O279": 0.1, "O287": 0.02, "O154": 0.04, "O229": 0.03, "O227": 0.03, "N127": 0.02}, "spin_on_the_near_atoms_muB": 0.0, "shift_of_the_oxide's_bands_eV_by_distance_from_that_interface": {"4 Å": 0.0, "7 Å": 0.02, "10 Å": 0.04, "13 Å": 0.02, "16 Å": 0.01}}, "r²SCAN": {"oxide_edges_nearest_the_defect_in_the_clean_stack_eV": {"valence": -2.22, "conduction": 1.78}, "those_edges_as_the_layer_of_defects_shifts_them_eV": {"valence": -2.22, "conduction": 1.77}, "peaks_that_it_adds_in_that_gap": [{"eV": 1.31, "state": "empty", "states_on_the_near_atoms": 4.0, "mostly_on": ["Ti299"]}], "bader_electrons_gained_by_the_electrode": -0.03, "bader_charges": {"Ti299": 2.31, "O279": -1.24, "O287": -1.2, "O154": -1.2, "O229": -1.23, "O227": -1.23, "N127": -1.73}, "their_changes_from_the_clean_stack": {"O279": 0.1, "O287": 0.03, "O154": 0.05, "O229": 0.03, "O227": 0.04, "N127": 0.02}, "spin_on_the_near_atoms_muB": 0.0, "shift_of_the_oxide's_bands_eV_by_distance_from_that_interface": {"4 Å": 0.0, "7 Å": 0.02, "10 Å": 0.04, "13 Å": 0.02, "16 Å": 0.01}}, "PBEsol": {"oxide_edges_nearest_the_defect_in_the_clean_stack_eV": {"valence": -1.94, "conduction": 1.55}, "those_edges_as_the_layer_of_defects_shifts_them_eV": {"valence": -1.94, "conduction": 1.54}, "peaks_that_it_adds_in_that_gap": [{"eV": 1.28, "state": "empty", "states_on_the_near_atoms": 3.8, "mostly_on": ["Ti299"]}], "bader_electrons_gained_by_the_electrode": -0.04, "bader_charges": {"Ti299": 2.19, "O279": -1.19, "O287": -1.15, "O154": -1.14, "O229": -1.17, "O227": -1.17, "N127": -1.64}, "their_changes_from_the_clean_stack": {"O279": 0.1, "O287": 0.02, "O154": 0.05, "O229": 0.03, "O227": 0.04, "N127": 0.02}, "spin_on_the_near_atoms_muB": 0.0, "shift_of_the_oxide's_bands_eV_by_distance_from_that_interface": {"4 Å": 0.0, "7 Å": 0.02, "10 Å": 0.03, "13 Å": 0.02, "16 Å": 0.01}}}, "run_times": ["search of the defect's forms with the learned potential PET-MAD (298 atoms): 324 s on 16 vCPUs (AMD EPYC).", "relaxation with r²SCAN, 4 runs (298 atoms): 122 to 1,727 s each on 16 vCPUs (AMD EPYC, AMD EPYC 9755, Intel Xeon, Intel Xeon Platinum 8259CL).", "single point with r²SCAN, 4 runs (298 atoms): 236 to 1,012 s each on 32 vCPUs (AMD EPYC, AMD EPYC 9755, Intel Xeon).", "relaxations with a learned potential, and not DFT (298 atoms): 13 s on one shared H100.", "single point with HSE06 (298 atoms): 178 s on one H200.", "run in the DFT code that needed a larger machine (298 atoms): 2,788 s on 60 vCPUs (Intel Xeon).", "single point with HSE06 (298 atoms): 197 s on one H100.", "single point with LAK, 2 runs (298 atoms): 547 to 1,465 s each on 32 vCPUs (AMD EPYC, AMD EPYC 9755).", "single point with PBEsol, 2 runs (298 atoms): 448 to 467 s each on 32 vCPUs (AMD EPYC, Intel Xeon)."]}